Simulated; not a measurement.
{"formula": "TlAgCd2Cl8", "space_group": "P2/m", "property": "Bader charges", "method": {"name": "r²SCAN+rVV10, with Bader's analysis of the density", "program": "our DFT code", "known_error": "In our tests on over 100 crystals, our DFT code's and VASP's mean charges of an element differed by 0.01 e in the median, and by about 0.3 e at most, in perchlorates, where our DFT code's match a calculation with all the electrons."}, "notes": ["Sites are numbered by element in the order of the structure's list, and are given only where an element's atoms differ by 0.05 e or more.", "A Bader charge is not an oxidation state: in a salt it's usually smaller, and in an alloy it also counts how the atoms share the space.", "Our own script averages the atoms' charges, and gives any maximum of the density on a bond between two like atoms of a non-metal or metalloid to those atoms.", "The values leave out spin–orbit coupling.", "The remaining notes are on the crystal's structure and ground state.", "r²SCAN+rVV10 puts Cu's and Ag's filled d levels too high, so such a compound's gap is typically 1 to 2 eV too narrow, and can close."], "structure": {"cell": {"a": 5.993, "b": 7.779, "c": 6.391, "beta": 90.41}, "sites": [["Tl", "1a", 0, 0, 0], ["Ag", "1b", 0, 0.5, 0], ["Cd", "2l", 0.5, 0.2556, 0.5], ["Cl", "2m", 0.2565, 0, 0.649], ["Cl", "2n", 0.264, 0.5, 0.6542], ["Cl", "4o", 0.2464, 0.2399, 0.1529]], "relaxed_in": "r²SCAN+rVV10", "starting_structure": "a calculated one from the Alexandria database"}, "values": {"mean_charges_e": {"Tl": 1.4, "Ag": 0.65, "Cd": 1.23, "Cl": -0.56}, "charges_of_unlike_sites_e": {"Cl1": -0.59, "Cl2": -0.6, "Cl3": -0.53}, "mean_basin_volumes_Å3": {"Tl": 18.0, "Ag": 18.9, "Cd": 16.0, "Cl": 28.6}}, "ground_state": {"method": "r²SCAN+rVV10", "program": "our DFT code", "energy_above_hull_meV_per_atom": 26, "magnetic_order": "none"}, "run_times": {"this_property": ["Our DFT code, r²SCAN+rVV10 single point with Bader charges (12 atoms, 144 k-points): 18 s on 16 vCPUs (Intel Xeon)."]}}